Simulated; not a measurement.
{"capacitor": "A film of wurtzite Al₀.₆₇Sc₀.₃₃N (0001), 8 cation planes thick, at the polar bulk's lattice, between Al(001) electrodes", "model": "It's a periodic stack at 0 K, which starts as one domain with abrupt, coherent interfaces, though the search may move their outermost anions. One slab of the electrode joins the film's top to the next image's bottom, which shorts the capacitor. The cell's area is 82.9 Å², each plane has 9 of the film's cations, and the electrodes are strained onto it. The alloy is one ordered arrangement, with the same composition in every layer, and its rarer cations in zigzag chains of neighbours across the film, so its gap can differ from a random alloy's. Unless a change is named, the film starts stoichiometric, in whole bilayers. Polarisation is counted from the flat, layered form's, so it points to the metal-polar face.", "method": "Plane-wave PAW DFT in VASP 6.6.1 at 520 eV, with 3 irreducible k-points, Gaussian smearing of 0.15 eV and no spin. For each face the learned potential PET-MAD proposed structures, from a basin-hopping search of the registry and the outermost atoms' places, at one orientation of the electrode. Where it found several low ones, they were ranked by three DFT steps each, in a film of 6 cation planes whose middle was held as in the bulk. The whole stack's atoms and its third cell vector were then relaxed in r²SCAN+rVV10, with PET-MAD proposing the steps. Every other method is a single point on that structure. A barrier is the distance from the Fermi level to the film's band edge, extrapolated to its outermost cations along the straight line of the electrostatic potential at its middle's atoms, whose slope is the field. In a polar (001) fluorite that line is fitted with a tail from each face, which falls to 31% a plane, so its field is the one that the middle would have without the faces' distortions. r²SCAN+rVV10's edges are those of a crystal that repeats the film's middle, on a Γ-centred mesh and without spin–orbit coupling. Each other method's edges are those, moved by its difference from r²SCAN+rVV10 in the bulk. r²SCAN+rVV10, PBEsol, LDA and RPBE, whose gaps are too small, are each self-consistent in the whole stack, as is TASK, whose gap is wider. The values with HSE06's edges keep r²SCAN+rVV10's potential and Fermi level in the stack. The polarisation is the Berry phase of the crystal that repeats the middle, and the displacement field adds the electrons' response to the film's field, by PBEsol's optical permittivity. A layer's offset is null where it lacks a fifth or more of the bulk's anions. A contact is a pair within 1.2 times the sum of its covalent radii, and isn't a bond where anions lie between two metals.", "known_errors": "These ideal interfaces miss our marks against measured ones, which are rough, oxidised and full of defects. Our 52 barriers with HSE06's edges are a mean of 0.6 eV (28%) off, counting three that we couldn't calculate as wholly wrong, and their changes between electrodes 0.47 eV (94%), with 71% of signs right. In GaN the Fermi level always came out too near the valence band, by up to 1.2 eV. In our own tests, HSE06 in the whole stack differed from its edges alone by a mean of 0.15 eV, and by up to 0.7 (25%). An electrode twice as thick moved two stacks' barriers by up to 0.07 eV (3%), and Quantum ESPRESSO matched VASP's PBEsol barriers to a mean of 0.01 eV (under 1%). The barriers' changes on switching also miss our mark. Eight are a mean of 0.7 eV (130%) from measured ones, which is worse than guessing no change. SrRuO₃'s screening length on BaTiO₃ is 2.1 and 3.4 times two measured ones. An electrode twice as thick moved two stacks' changes by 0.05 eV (14 and 10%). Faces of nearly the same energy can have very different barriers, and the search can miss a lower one. Between HfO₂, Hf₀.₅Zr₀.₅O₂ and ZrO₂ on one electrode, beyond the usual shift between those films, 30% of the barriers differed by over 0.25 eV (14% of their mean), and the worst by 2.5 eV, which can reverse the change on switching. So such a difference may come from the face that was found, and not from the film or electrode.", "numerical_checks": "The relaxation took 5 DFT points, and left a largest force of 0.028 eV/Å. A single point with spin ended with no moment over 0.05 µB. A finer k-mesh moves PBEsol's barriers by up to 0.022 eV (0.8% of its gap), and the voltage across the film from 0.553 to 0.521 V (by 6%).", "the_film's_bulk": {"lattice": "stress-free", "atoms_in_its_cell": 12, "that_cell's_r²SCAN+rVV10_edges_A": [5.636, 5.657, 4.96], "angles_deg": [90.0, 90.0, 119.9], "gaps_eV": {"r²SCAN+rVV10": 3.28, "PBEsol": 2.8, "LDA": 2.75, "RPBE": 2.94, "TASK": 3.93, "HSE06": 4.2}, "the_polar_phase's_r²SCAN+rVV10_polarisation_across_the_film_uC_per_cm2": 106.3, "its_PBEsol_optical_permittivity": 5.7}, "the_electrodes": {"crystal": "fcc Al", "face": "Al(001)", "r²SCAN+rVV10_bulk_a_b_c_A": [3.984, 3.984, 3.984], "principal_strains_to_fit_the_film_percent": [4.5, 0.0], "atomic_planes": 5, "atoms_in_its_first_plane": {"Al": 10}}, "on_switching": {"about": "The downward state is the upward one inverted. Each polarity has its own lowest interfaces, so these include any change in their bonding or registry, which a real electrode may not follow. The effective screening length is ε₀ times the barrier's change over the displacement field's, and is negative where that bonding outweighs the imperfect screening.", "either_electrode": {"electron_barrier_with_the_polarisation_pointing_away_less_towards_it_eV": {"r²SCAN+rVV10": -0.65, "PBEsol": -0.55, "LDA": -0.53, "RPBE": -0.58, "TASK": -0.8, "the_methods_agree_in_sign": "yes", "PBEsol_on_a_finer_k-mesh": -0.52}, "r²SCAN+rVV10_effective_screening_length_A": -0.026}}, "polarised_upwards": {"outcome": "It stays polar, with 103% of the bulk's polarisation across its middle.", "between_the_outermost_cation_planes_A": 17.47, "barriers_at_the_bottom_and_top_eV": {"HSE06's edges on r²SCAN+rVV10's line-up": {"for_electrons": [0.9, 1.55], "for_holes": [3.38, 2.73]}, "r²SCAN+rVV10": {"for_electrons": [0.56, 1.21], "for_holes": [2.81, 2.16]}, "PBEsol": {"for_electrons": [0.38, 0.93], "for_holes": [2.5, 1.95]}, "LDA": {"for_electrons": [0.33, 0.86], "for_holes": [2.51, 1.97]}, "RPBE": {"for_electrons": [0.48, 1.06], "for_holes": [2.55, 1.97]}, "TASK": {"for_electrons": [0.81, 1.61], "for_holes": [3.2, 2.4]}, "PBEsol_on_a_finer_k-mesh": {"for_electrons": [0.39, 0.91], "for_holes": [2.49, 1.97]}}, "upward_field_in_the_film_MV_per_cm": {"r²SCAN+rVV10": 3.7, "PBEsol": 3.2, "LDA": 3.1, "RPBE": 3.3, "TASK": 4.6}, "r²SCAN+rVV10_in_the_middle": {"upward_polarisation_of_its_structure_at_no_field_uC_per_cm2": 109.7, "upward_displacement_field_uC_per_cm2": 111.6, "strain_across_the_film_percent": 0.4}, "r²SCAN+rVV10_cation_planes_from_the_bottom": {"height_A": [0.0, 2.5, 4.99, 7.48, 9.98, 12.46, 14.94, 17.47], "cations'_offset_above_their_layer's_anions_A": [0.52, 0.53, 0.52, 0.52, 0.52, 0.52, 0.51, 0.56], "that_offset_in_the_bulk_A": [0.5, 0.5, 0.5, 0.5, 0.5, 0.5, 0.5, 0.5], "states_at_the_Fermi_level_per_eV_and_cation": [0.025, 0.0037, 0.00069, 0.00011, 0.00014, 0.00074, 0.0057, 0.046], "cations'_mean_Bader_charge_e": [2.21, 2.22, 2.22, 2.23, 2.23, 2.22, 2.22, 2.05]}, "r²SCAN+rVV10_interfaces": {"bottom": {"outermost_cations_to_the_electrode's_first_plane_A": 2.49, "that_plane's_buckling_A": 0.96, "outermost_non-metals'_heights_beyond_those_cations_A": {"N": [0.3, 0.31, 0.54, 0.55, 0.59, 0.6, 0.6, 0.6, 0.61]}, "contacts_from_the_film_to_the_electrode": [{"pair": "N–Al", "per_nm2": 10.9, "shortest_and_mean_A": [1.88, 1.93]}, {"pair": "Al–Al", "per_nm2": 3.6, "shortest_and_mean_A": [2.81, 2.84]}, {"pair": "Sc–Al", "per_nm2": 12.1, "shortest_and_mean_A": [2.92, 3.1]}], "Bader_charge_of_the_electrode's_nearer_half_e_per_nm2": 5.73, "outermost_non-metals'_mean_Bader_charges_e": {"N": -2.29}, "search": "PET-MAD relaxed 192 structures, and DFT tried 4. In J/m² over the chosen one they had 0.00, 0.09, 0.35, 0.30 in r²SCAN+rVV10, roughly, and 0.00, 0.11, 0.27, 0.31 on PET-MAD."}, "top": {"outermost_cations_to_the_electrode's_first_plane_A": 2.67, "that_plane's_buckling_A": 0.25, "outermost_non-metals'_heights_beyond_those_cations_A": {"N": [-0.61, -0.6, -0.59, -0.58, -0.55, -0.54, -0.53, -0.53, -0.51]}, "contacts_from_the_film_to_the_electrode": [{"pair": "Al–Al", "per_nm2": 4.8, "shortest_and_mean_A": [2.76, 2.81]}, {"pair": "Sc–Al", "per_nm2": 8.4, "shortest_and_mean_A": [2.93, 3.18]}], "Bader_charge_of_the_electrode's_nearer_half_e_per_nm2": -2.75, "outermost_non-metals'_mean_Bader_charges_e": {"N": -2.23}, "search": "PET-MAD relaxed 192 structures, and DFT tried 4. In J/m² over the chosen one they had 0.06, 0.09, 0.00, 0.02 in r²SCAN+rVV10, roughly, and -0.07, -0.00, 0.00, 0.02 on PET-MAD."}}, "r²SCAN+rVV10_structure": {"formula": "Sc24N72Al98", "cell_A": [[5.636, 0.0, 0.0], [-2.818, 14.715, 0.0], [-0.67, 3.946, 30.42]], "only_these_atoms_are_printed": "those from 0.7 Å inside the outermost cations' planes to 3.7 Å outside", "atoms_x_y_z_A": "Al -0.92 9.82 -3.22; Al 1.88 9.82 -2.56; Al 1.77 13.10 -2.48; Al 1.72 6.53 -2.47; Al 1.83 3.56 -2.42; Al -1.11 12.30 -2.42; Al -1.09 7.32 -2.42; Al 4.68 1.35 -2.41; Al 4.70 4.56 -2.26; Al 1.81 0.36 -2.26; N -1.13 7.90 -0.61; N 1.69 6.70 -0.60; N -1.13 11.73 -0.60; N 1.69 12.93 -0.60; N 1.98 9.81 -0.59; N 1.80 3.18 -0.55; N 4.62 1.74 -0.54; N 2.00 0.11 -0.31; N -0.82 4.81 -0.30; Sc -0.17 9.82 -0.28; Al 2.74 8.15 -0.03; Al 2.74 11.48 -0.02; Sc 2.73 14.66 0.00; Sc 2.74 4.96 0.00; Al -0.05 6.53 0.07; Al -0.05 13.10 0.07; Al 0.03 3.17 0.09; Al 2.85 1.75 0.09; N 0.01 3.13 16.86; N 0.02 6.68 16.86; N 2.84 8.03 16.87; N 2.84 1.78 16.88; N 2.82 11.59 16.91; N 0.00 12.95 16.92; N 2.60 4.90 16.93; N -0.18 9.81 16.94; N 5.45 0.00 16.96; Sc 4.67 4.91 17.38; Al -0.99 8.17 17.43; Al 1.81 6.55 17.44; Al 4.65 1.65 17.45; Al 1.80 3.26 17.46; Al -1.00 11.44 17.47; Al 1.81 13.08 17.48; Sc 1.85 9.80 17.53; Sc 1.85 0.03 17.55; Al 1.12 4.91 20.01; Al 1.13 7.84 20.04; Al 1.13 1.96 20.06; Al 3.97 7.86 20.09; Al -1.70 10.85 20.14; Al 3.97 1.96 20.15; Al 1.11 13.75 20.17; Al 1.10 10.89 20.21; Al 3.98 4.93 20.22; Al -1.71 13.74 20.26"}}, "notes_on_the_results": {"doubts": ["In this stack, the bottom electrode's plane 1, counted from the film, rearranged, with atoms 0.5 Å (rms) from its crystal's sites."]}, "run_times": ["r²SCAN+rVV10 relaxation of the film's bulk crystal in VASP (12 atoms): 1,844 s on 32 vCPUs (AMD EPYC).", "r²SCAN+rVV10, PBEsol, LDA, RPBE, TASK band edges of the film's bulk crystal in VASP (12 atoms): 82 s on 32 vCPUs (Intel Xeon).", "HSE06 band edges of the film's bulk crystal in VASP (12 atoms): 927 s on 32 vCPUs (AMD EPYC).", "r²SCAN+rVV10 Berry phases and PBEsol optical permittivity of the film's bulk crystal in VASP (12 atoms): 672 s on 32 vCPUs (AMD EPYC).", "r²SCAN+rVV10 relaxation of an electrode's bulk crystal in VASP (4 atoms): 194 s on 16 vCPUs (AMD EPYC).", "search for an interface's structure with the learned potential PET-MAD, 2 runs (122 atoms): 391 to 803 s each on 32 vCPUs (AMD EPYC, Intel Xeon).", "first relaxation of a capacitor with the learned potential PET-MAD, 8 runs (158 to 194 atoms): 19 to 29 s each on 8 vCPUs (AMD EPYC, Intel Xeon).", "r²SCAN+rVV10 relaxation of a capacitor in VASP, with steps from PET-MAD, 8 runs (158 to 194 atoms): 1,614 to 3,883 s each on 32 vCPUs (AMD EPYC, Intel Xeon).", "r²SCAN+rVV10 single point of a capacitor in VASP, with Bader charges by critic2 (194 atoms): 2,361 s on 32 vCPUs (AMD EPYC).", "PBEsol, LDA, RPBE single points of a capacitor in VASP (194 atoms): 1,128 s on 32 vCPUs (AMD EPYC).", "PBEsol single point of a capacitor in VASP (194 atoms): 1,222 s on 32 vCPUs (AMD EPYC).", "r²SCAN+rVV10 single point of a capacitor with spin in VASP (194 atoms): 2,792 s on 32 vCPUs (AMD EPYC).", "TASK single point of a capacitor in VASP (194 atoms): 1,251 s on 32 vCPUs (AMD EPYC).", "r²SCAN+rVV10 band edges and Berry phase of a crystal that repeats the film's middle in VASP (12 atoms): 65 s on 32 vCPUs (Intel Xeon)."]}